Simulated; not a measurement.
{"formula": "Fe2Ni2Cu", "space_group": "C2/m", "property": "plasma frequency and Fermi velocity", "method": {"name": "r²SCAN", "program": "The DFT code and BoltzTraP2 26.3.1", "known_error": "In our tests on 28 metals, its plasma frequencies missed the measured ones by 13% in the median and were mostly too high, most of all in the magnets Fe and FeSn, at 1.7 and 2.6 times the measured."}, "notes": ["BoltzTraP2 interpolated the bands from 2684 irreducible k-points. The sums over the Fermi surface are at 300 K, without spin–orbit coupling. The plasma frequency is Drude's, unscreened. All electrons are taken to have one mean free path λ, which isn't calculated. Correlations that make electrons heavier are left out.", "These are the figures of the magnetic order that is given, and can change much with that order.", "The remaining notes are on the crystal's structure and ground state.", "r²SCAN puts the magnetic metals Cr, Fe and Co too low in energy beside many of their compounds, so one that has been made can seem unstable, most of all where that element is among its competing phases.", "r²SCAN can give a metal moments that are too large, or that the real one lacks, and can choose the wrong order."], "structure": {"cell": {"a": 7.666, "b": 3.629, "c": 5.487, "beta": 132.34}, "sites": [["Fe", "4i", 0.2056, 0, 0.6186], ["Ni", "4i", 0.4037, 0, 0.2049], ["Cu", "2a", 0, 0, 0]], "relaxed_in": "r²SCAN", "starting_structure": "a calculated one from the Alexandria database"}, "values": {"plasma_frequency_eV": 6.32, "rms_fermi_velocity_1e5_m_per_s": 5.46, "resistivity_times_mean_free_path_1e-16_ohm_m2": 9.06, "lowest_plasma_frequency_eV": 6.26, "highest_plasma_frequency_eV": 6.4, "resistivity_times_mean_free_path_along_best_axis_1e-16_ohm_m2": 8.79, "resistivity_times_mean_free_path_along_worst_axis_1e-16_ohm_m2": 9.44, "spin_polarisation_of_current_percent": 71}, "ground_state": {"method": "r²SCAN", "program": "dft", "energy_above_hull_meV_per_atom": 85, "magnetic_order": "ferromagnetic"}, "notes_on_the_results": {"notes": ["The plasma frequency is 6.40 eV at 20° from the normal to the ab plane, 6.29 along b and 6.26 along [10−1], with a root mean square of 6.32.", "The resistivity times λ is 8.79 × 10⁻¹⁶ Ω m² along b, 8.98 at 8° from the normal to the ab plane and 9.44 at 8° from a, with a harmonic mean of 9.06.", "The mean plasma frequency is 5.84 eV for the majority spin and 2.41 eV for the minority spin, which add in squares. In these sums the two spins have 0.14 and 0.44 states per eV and atom, with root-mean-square velocities of 10.3 and 2.39 × 10⁵ m/s. With one relaxation time, the current's spin polarisation is 71%, in favour of the majority spin."]}, "run_times": {"this_property": ["r²SCAN single point with band energies, 9 runs (5 atoms, 1,620 k-points, spin-polarised): from 19 s to 26 s (both of those: bands at 671 k-points) on 16 vCPUs (AMD EPYC), summing to 3.3 min.", "BoltzTraP2, band interpolation and Boltzmann transport, 3 runs (5 atoms, 9 bands): from 19 s (352 irreducible k-points) to 50 s (2,684 irreducible k-points) on 4 vCPUs (AMD EPYC), summing to 91 s.", "Together these used 59 vCPU-minutes."]}}